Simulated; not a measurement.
{"what": "The least recoil energy that knocks H off a surface, as in sputtering and in the ion step of plasma atomic layer etching", "surface": "amorphous Si₂N₂O with 1.7 NH₂, 3.4 OH and 3.4 NH per nm²", "kick": "It's given to the H atom, along the outward normal.", "series": "Other records change the material, its ending, the modifier, its coverage, the kicked atoms or the angle.", "method": "Born–Oppenheimer molecular dynamics in plane-wave PAW DFT, with r²SCAN in VASP, a cutoff of 400 eV and no dipole correction. It has Γ alone, Gaussian smearing of 0.08 eV, whose free energy it follows, and the PAW files H, N, O and Si.", "search": "The kicked atoms are given one common velocity, and the rest start still, at 0 K. Velocity Verlet moves them on VASP's forces, with no thermostat and a time step that keeps each move under about 0.1 Å. As bonds stretch, the electrons are solved again from spin-polarised starts, and a lower state is taken. A trial near the threshold then goes back to about where that state became the lower. The energy that it still gains is added to the outward motion of the kicked atoms and their ligands. A trial ends once the leading atom has turned back, or has come clear, with whatever it carries, by 2.5 Å more than the covalent radii's sum and at least 4 Å, or by 0.8 Å less once it's over the whole slab and pulled by under 0.2 eV/Å. One that does neither in 1.6 ps or 700 steps, or that nears the slab's next image, counts as not leaving. One that is clear counts as leaving if it has energy to spare. That is its kinetic energy along the normal, less the binding that remains and the numerical drift of the total energy, of which a hot molecule, or one with atoms that weren't kicked, is charged only its rise's share. The binding comes from the slab and the fragment calculated apart, each neutral and as it stands. Kicks are tried until one that takes it off and one that doesn't lie within 6%. That assumes that a stronger kick never does less, which can fail where the atom runs into others or can take them with it. Where that seemed likely, a weaker kick was tried too.", "limits": "This is one site and one direction, and counts only the first flight. What leaves is taken to be neutral, and the electrons stay in their lowest state that was found. Their total spin is free to change, which a real flight may be too quick for, and would then cost more. There are no vibrations, which would spread the threshold, and no spin–orbit coupling, which would lower it for a heavy open-shell atom. It isn't the ion energy at which sputtering begins, since an ion passes on only part of its energy, and that has to be turned outwards.", "check_against_measurements": "Three thresholds in r²SCAN were checked against electron-beam damage. A threshold's largest part is the energy to free an atom, which was checked by 24 elements' cohesive energies, without zero-point or spin–orbit terms. In r²SCAN those are a mean of 0.36 eV (6%) off, and the differences between elements 0.51 eV (25%), of which 94% have the right sign. The three thresholds meet the marks that were set beforehand, and those differences miss theirs, of 20%. Neither check has a surface of this sort, so it's unchecked.", "slab": "H₂₄N₃₈O₁₈Si₃₅, over 118 Å². The slab was cut from a glass that learned NEP potentials quenched from the melt, and that r²SCAN+rVV10 relaxed to zero stress. Its lower part is held, and the cut bonds there are capped with H. The learned PET-MAD-S 1.6 annealed both the glass and the slab's top, and r²SCAN+rVV10 then chose among several forms. This is one patch of 1.2 nm² of one glass, whose sites differ from each other and from other patches'. Its top has tetrahedra that share an edge, which may be unusually reactive. A search found a rearranged form of the unmodified surface that r²SCAN+rVV10 puts 2.60 eV a cell lower, which wasn't used. Its lattice is r²SCAN+rVV10's, from our DFT code. Its free atoms were relaxed in r²SCAN in VASP, to a largest force of 0.03 eV/Å.", "threshold_in_r²SCAN": {"eV": 7.18, "between_eV": [6.984, 7.368], "found": "as the middle of those two kicks, to within 2.7%", "the_H_leaves_just_above_it_as": "H", "ratio_to_the_frozen_removal_energy": 1.34, "note": "After a kick of 6.984 eV, H turns back, with any bonds to the slab stretched far or broken. It then still has 1.7 eV of sideways motion, and wasn't followed further, so it might bounce off, and a kick under this threshold remove it in the end."}, "the_kicked_atoms": {"about": "In r²SCAN, before the kick. Bonds are judged by distance, up to 1.25 times the covalent radii's sum, but none is counted between a compound's cations, and only one for an H on a non-metal. Bader's charges scatter by about 0.1 e between like atoms.", "kicked_mass_Da": 1.0, "depth_of_the_H_under_the_highest_atom_Å": 1.06, "bonds_to_the_rest_Å": {"H–O": [0.96]}, "Bader_charges_e": {"the_kicked_H": 0.69, "mean_of_the_atoms_that_hold_it": {"O": -1.48}}, "the_slab's_gap_on_these_k_points_eV": 4.48}, "frozen_removal_energy": {"about": "The energy to take the kicked atoms far away with every atom frozen, theirs and the slab's, as single points on the r²SCAN structure. The slab and the free atoms are each neutral, and each the lowest that a few starting spins led to. The other methods start from r²SCAN's electronic states, and only rVV10 has long-range dispersion. Nothing relaxes, so it's more than a desorption energy.", "eV": {"r²SCAN": 5.34, "r²SCAN+rVV10": 5.36, "PBEsol": 5.37, "RPBE": 4.97, "HSE06": 5.46}, "the_methods": "agree that it costs energy", "spread_eV": 0.49, "spread_%_of_r²SCAN's": 9.1, "moments_in_r²SCAN_μB": {"free H": 1, "the slab that is left": 0.98}}, "trials_in_r²SCAN": [{"kick_eV": 6.984, "outcome": "the H turned back, while still moving fast sideways", "after_fs": 13, "steps_calculated": 41, "highest_rise_Å": 1.86, "gained_by_changes_of_spin_state_eV": 0.02, "drift_of_the_total_energy_%_of_the_kick": 0.6}, {"kick_eV": 7.368, "outcome": "H leaves", "after_fs": 22, "steps_calculated": 65, "highest_rise_Å": 2.52, "kinetic_energy_along_the_normal_eV": 0.04, "binding_that_remains_eV": 0.02, "spare_eV": 0.01, "gained_by_changes_of_spin_state_eV": 0.02, "drift_of_the_total_energy_%_of_the_kick": 0.1}, {"kick_eV": 7.773, "outcome": "H leaves", "after_fs": 17, "steps_calculated": 56, "highest_rise_Å": 2.98, "kinetic_energy_along_the_normal_eV": 0.57, "binding_that_remains_eV": 0.02, "spare_eV": 0.54, "gained_by_changes_of_spin_state_eV": 0.01, "drift_of_the_total_energy_%_of_the_kick": 0.1}], "the_slowest_flight_that_left": {"about": "In r²SCAN, after the kick of 7.368 eV. The rise, the kinetic energy and the pull are along the normal, for the centre of mass of the kicked atoms with any ligands that hung on them, less any that have broken away. Their moment is that within the PAW spheres, which hold only part of it.", "columns": ["fs", "rise_Å", "kinetic_energy_eV", "the_cell's_potential_energy_eV", "pull_back_eV_per_Å", "moment_μB"], "rows": [[1.45, 0.54, 6.71, 0.62, 3.05, 0.0], [3.05, 1.06, 4.3, 2.58, 5.61, 0.0], [5.04, 1.52, 1.7, 4.37, 5.28, 0.0], [9.26, 2.01, 0.3, 5.05, 1.35, 0.3], [21.58, 2.51, 0.04, 5.44, 0.03, 0.38]], "hardest_pull_eV_per_Å": 5.71, "at_a_rise_of_Å": 1.14, "as_H_comes_clear": {"angle_from_the_normal_deg": 81, "kinetic_energy_of_its_sideways_motion_eV": 1.71, "kinetic_energy_of_the_slab_eV": 0.19, "largest_move_of_an_atom_of_the_slab_Å": 0.17}}, "least_energy_of_a_particle_that_could_give_the_kick": {"about": "By the kinematics of one elastic head-on collision, from the r²SCAN threshold. They hold only for one direct hit from behind the atom, as by an electron that has crossed a thin foil, and aren't thresholds for a plasma's ions.", "an_ion_eV": {"He": 11.2, "Ne": 39.6, "Ar": 74.7, "Kr": 153.0, "Xe": 237.0}, "an_electron_keV": 3.29}, "tests_of_the_method": {"The frozen removal energy in r²SCAN on a shifted 2×2 mesh": {"eV": 5.34, "difference_eV": 0.0, "difference_%": 0.1}}, "structure": {"about": "In Å, with atoms counted from 0.", "cell": [[10.922, 0.0, 0.0], [0.068, 10.791, 0.0], [0.0, 0.0, 25.7]], "symbols": ["N", "O", "Si", "N", "N", "Si", "Si", "N", "Si", "N", "Si", "Si", "N", "Si", "N", "Si", "Si", "N", "N", "N", "N", "N", "O", "Si", "O", "O", "Si", "N", "N", "Si", "Si", "N", "Si", "Si", "N", "Si", "Si", "O", "O", "Si", "N", "N", "O", "N", "N", "Si", "O", "N", "N", "Si", "O", "N", "Si", "Si", "Si", "N", "Si", "N", "N", "Si", "N", "Si", "Si", "Si", "N", "N", "N", "O", "O", "N", "O", "Si", "Si", "O", "Si", "Si", "N", "O", "N", "Si", "N", "Si", "N", "Si", "N", "H", "H", "H", "H", "H", "H", "H", "H", "H", "H", "H", "H", "H", "H", "H", "H", "O", "H", "O", "H", "N", "H", "H", "O", "H", "O", "H", "N", "H", "H"], "positions": [[0.896, 10.101, 2.853], [9.733, 1.228, 3.785], [10.594, 10.637, 3.956], [7.094, 8.241, 3.956], [2.712, 3.195, 4.079], [10.137, 7.73, 4.165], [4.576, 6.609, 4.206], [9.49, 9.339, 4.226], [7.427, 6.565, 4.23], [7.232, 0.273, 4.261], [1.631, 9.395, 4.302], [1.142, 3.917, 4.402], [7.762, 3.068, 4.436], [8.35, 1.5, 4.583], [0.922, 7.84, 4.628], [7.85, 9.495, 4.861], [3.59, 1.934, 4.909], [8.939, 6.819, 5.06], [6.018, 6.035, 5.082], [0.775, 10.541, 5.269], [3.588, 7.161, 5.469], [1.164, 5.246, 5.554], [0.424, 2.97, 5.571], [1.85, 6.815, 5.665], [4.874, 2.335, 5.835], [2.588, 1.441, 6.069], [8.107, 3.356, 6.133], [8.503, 1.684, 6.304], [9.365, 4.446, 6.44], [9.002, 6.091, 6.548], [0.161, 4.258, 6.594], [7.649, 9.655, 6.616], [1.459, 0.439, 6.61], [6.163, 5.465, 6.73], [6.686, 3.827, 6.952], [3.834, 7.179, 7.191], [7.768, 0.534, 7.255], [2.45, 10.034, 7.278], [10.336, 6.604, 7.296], [5.57, 2.562, 7.292], [2.104, 7.258, 7.349], [7.524, 6.305, 7.395], [4.797, 5.891, 7.499], [0.436, 1.039, 7.892], [6.267, 1.102, 7.966], [1.81, 8.778, 8.079], [4.387, 8.371, 8.158], [0.421, 4.015, 8.327], [0.139, 9.105, 8.085], [7.959, 9.213, 8.334], [4.616, 3.348, 8.326], [8.804, 10.729, 8.536], [10.425, 7.636, 8.558], [0.838, 2.414, 8.875], [10.47, 10.611, 8.686], [8.825, 7.914, 8.976], [7.999, 6.415, 9.04], [2.456, 2.225, 9.344], [6.64, 9.344, 9.443], [5.929, 0.19, 9.463], [8.985, 5.158, 9.77], [3.986, 8.98, 9.677], [10.749, 5.07, 9.719], [3.684, 3.369, 9.62], [2.309, 8.679, 9.733], [0.366, 6.738, 9.709], [4.315, 10.69, 9.779], [10.915, 2.149, 10.277], [3.175, 4.815, 10.117], [6.878, 6.463, 10.31], [10.73, 10.475, 10.316], [3.245, 1.129, 10.442], [1.369, 7.672, 10.788], [6.615, 1.049, 10.685], [6.447, 8.11, 10.733], [7.719, 5.069, 11.004], [4.358, 2.429, 10.92], [6.733, 3.771, 10.948], [4.773, 8.213, 10.968], [0.333, 0.878, 11.248], [0.608, 4.573, 11.169], [2.248, 5.014, 11.481], [2.016, 0.676, 11.545], [6.011, 2.378, 11.41], [2.343, 6.682, 11.798], [0.708, 9.594, 2.0], [6.426, 8.573, 3.28], [3.106, 3.447, 3.18], [6.286, 0.528, 4.525], [7.761, 3.693, 3.649], [10.115, 7.177, 2.79], [3.903, 5.499, 3.486], [4.85, 7.588, 3.139], [7.608, 5.787, 2.981], [3.095, 9.39, 4.338], [0.412, 4.178, 3.15], [4.053, 0.94, 3.923], [4.242, 7.465, 11.414], [2.208, 6.923, 12.777], [2.283, 10.743, 12.231], [0.335, 3.676, 11.549], [0.475, 8.47, 11.901], [10.777, 9.108, 11.51], [7.34, 8.539, 12.037], [7.753, 7.803, 12.511], [8.303, 5.276, 12.588], [8.075, 4.568, 13.276], [9.274, 5.559, 12.686], [10.496, 0.974, 12.672], [9.538, 0.863, 12.68], [2.839, 4.15, 12.723], [3.351, 3.37, 12.435], [6.308, 2.182, 13.078], [5.913, 2.841, 13.739], [6.256, 1.241, 13.452]], "held_atoms": [0, 1, 2, 3, 4, 5, 6, 7, 8, 9, 10, 11, 12, 13, 14, 15, 16, 17, 18, 19, 20, 21, 22, 23, 24, 25, 26, 27, 28, 29, 30, 85, 86, 87, 88, 89, 90, 91, 92, 93, 94, 95, 96], "kicked_atoms": [109], "direction_of_the_kick": [0, 0, 1], "moves_of_over_0.2_Å_by_the_end_of_the_trial_at_7.368_eV": {"H 109": [3.45, 0.28, 2.52]}}, "run_times": ["r²SCAN relaxation in VASP (115 atoms): 562 s on 32 vCPUs (Intel Xeon).", "single point in VASP (r²SCAN), 6 runs (114 to 115 atoms): 48 to 881 s each on 32 vCPUs (AMD EPYC, Intel Xeon).", "single points of a free atom or molecule in VASP, in several spin states (r²SCAN) (1 atoms): 19 s on 16 vCPUs (Intel Xeon).", "a leg of a r²SCAN trajectory in VASP, 4 runs (115 atoms): 593 to 4,619 s each on 32 vCPUs (AMD EPYC).", "single points in VASP (r²SCAN, r²SCAN+rVV10, PBEsol, RPBE), 2 runs (114 to 115 atoms): 89 to 334 s each on 32 vCPUs (AMD EPYC, Intel Xeon).", "single points of a free atom or molecule in VASP, in several spin states (r²SCAN, r²SCAN+rVV10, PBEsol, RPBE) (1 atoms): 44 s on 16 vCPUs (Intel Xeon).", "r²SCAN single point in VASP, with Bader's charges by critic2 (115 atoms): 102 s on 32 vCPUs (AMD EPYC).", "single points in VASP (r²SCAN, HSE06), 2 runs (114 to 115 atoms): 320 to 660 s each on 32 vCPUs (AMD EPYC).", "single points of a free atom or molecule in VASP, in several spin states (r²SCAN, HSE06) (1 atoms): 64 s on 16 vCPUs (AMD EPYC)."]}